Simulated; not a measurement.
{"material": "amorphous SiO₂/largely crystalline HfO₂ with an oxide layer of 75% Ge and 25% Sc", "family": "dipole layers between amorphous silica and largely crystalline hafnia", "design": {"dopant": "Ge", "codopant": "Sc", "share": 25}, "added_cations_1e14_per_cm2": {"Ge": 5.44, "Sc": 1.81}, "method": "Learned potentials made this structure. NEP89 quenched the two films, and PET-MAD relaxed them, and then, with every mass set to 25 u, melted the middle of the stack at 5000 K, held it at 3200 K for 4.5 ps, cooled it to 1400 K in 9 ps and then to 100 K, and relaxed it. r²SCAN at 500 eV (PAW, Γ point, dipole correction) then relaxed it for up to 12 steps, towards 0.12 eV/Å. Atoms tagged 0 stayed where the potentials put them, and those tagged 2 moved as one body. The undoped stacks' and crystalline oxides' values were calculated beforehand in the DFT code, with the same PAW files. A threshold shift is the vacuum step of a blank, which is the same stack with a layer of HfO₂, less this stack's.", "check_against_measurements": "This method missed its check: for six elements, differences between mean shifts were 0.32 V off, where 0.25 was allowed and predicting no change gives 0.44. That supports a large change's direction, and not its size. The other quantities are unchecked. No measured shift was compared for Ge. Measured with Sc alone, in other stacks: −0.05 V for a whole film of its oxide, with fixed charge taken out (Adachi et al., ECS Transactions 11(4), 157, 2007).", "limits": "There is no silicon channel, gate metal or fixed charge, and the layer was put at the interface by hand. The potentials have no explicit long-range electrostatics. PET-MAD's energies favour large dipoles more than r²SCAN's do, so it probably exaggerates differences between layers. The slab's free faces can set its gap. The melt's height is fixed by an assumed volume for each oxide, which the added thickness mostly repeats.", "note": "This is one small glass. Its step scatters from glass to glass by 0.6 to 1.2 V, depending on the layer, so only the mean of many is a prediction. A state's shares are as the DFT code divides it among the atoms, and another division would give other shares.", "zero_of_the_shifts": "The blank only adds HfO₂ to HfO₂, which should shift nothing, yet its vacuum step lies 0.26 ± 0.05 V from that of the stack with no layer, for an unknown cause. So the zero of these shifts is unsure by about that much, and those from the blank were mostly more negative than the measured ones. This layer's mean shift is negative from the blank and positive from the stack with no layer, so the calculation doesn't show which way it moves a threshold.", "threshold_shift_of_all_cells_V": {"mean": -0.176, "standard_error": 0.079, "cells": 125, "mean_from_the_stack_with_no_layer": 0.093}, "r2SCAN": {"vacuum_step_hafnia_less_silica_eV": -1.279, "slab_gap_eV": 3.682, "highest_filled_state_shares": {"O": 0.94, "Si": 0.0, "Hf": 0.02, "Ge": 0.03, "Sc": 0.01}, "lowest_empty_state_shares": {"O": 0.58, "Si": 0.01, "Hf": 0.19, "Ge": 0.2, "Sc": 0.02}, "threshold_shift_V": -0.416, "largest_force_left_eV_per_angstrom": 0.117, "dopants": {"Ge": {"effective_coordination_number": 4.07, "oxygen_bond_angstrom": 1.766, "share_of_its_oxygens_on_Si": 0.2, "share_of_its_oxygens_on_Hf": 0.55}, "Sc": {"effective_coordination_number": 3.9, "oxygen_bond_angstrom": 1.999, "share_of_its_oxygens_on_Si": 0.44, "share_of_its_oxygens_on_Hf": 0.44}}, "Si_O_Si_bridges": 44, "oxygens_on_one_Si": 8, "O_O_bonds": 0}, "structure_from_the_learned_potentials": {"cell_angstrom": [10.5, 10.5, 29.0], "elements": "O O O O O Si Si O O O O O O O Si O O Si O O O Si Si Si Si O O Si O O O Si O Si O O O O O O O Si O O O Si O Si O O Si Si O O Si O Si O O Si Si O O O Si O Si O O Si O Si O O O O Hf Hf O Hf Hf O O O O O O O O Hf O O Hf Hf O Hf O Hf Hf O O O Hf O Hf Hf O Hf O Hf O O O O Hf O Hf Hf O Hf O Hf O Hf O O O O O O O O O O O O O O O Hf Hf Hf O O O O O O Ge Ge Ge Ge O O O O Sc O Ge Sc O O O O O O Ge", "tags": "00010000110000011110000101110100111110010010011010111110110100111001111021121221221111122221212221111121122211212212122211121112221211222121211211111111111111111111111", "positions_angstrom": [[8.595, 2.858, 5.208], [7.49, 2.323, 7.518], [4.572, 2.184, 7.802], [4.535, 4.496, 12.255], [8.938, 7.068, 8.459], [7.246, 3.088, 6.109], [4.482, 1.883, 6.213], [7.182, 4.684, 6.391], [5.623, 2.03, 12.757], [3.348, 0.719, 9.629], [0.291, 10.341, 7.872], [3.583, 8.041, 5.756], [9.866, 8.601, 6.166], [5.073, 6.066, 6.32], [10.054, 2.414, 5.81], [9.963, 4.744, 11.513], [4.417, 1.19, 15.219], [4.692, 1.551, 9.295], [4.911, 2.714, 10.373], [5.875, 2.416, 5.529], [7.478, 7.368, 6.357], [3.532, 6.531, 6.36], [8.811, 2.454, 8.44], [4.535, 7.865, 13.537], [6.568, 6.095, 6.894], [8.77, 3.788, 9.334], [1.936, 9.107, 10.441], [4.545, 2.898, 11.997], [2.935, 6.519, 7.88], [3.471, 5.294, 10.0], [10.207, 0.818, 5.472], [3.209, 9.513, 6.343], [7.233, 2.279, 16.725], [10.053, 9.613, 14.088], [0.246, 7.289, 11.431], [0.505, 9.494, 12.746], [8.932, 1.139, 9.362], [2.65, 5.409, 5.546], [6.499, 6.269, 8.515], [5.996, 0.51, 9.627], [4.184, 0.282, 5.968], [2.167, 3.931, 6.087], [0.96, 5.609, 9.561], [8.343, 9.506, 7.985], [10.048, 2.59, 7.42], [7.628, 6.928, 9.448], [6.141, 8.097, 13.472], [9.527, 10.202, 8.882], [7.93, 5.991, 10.679], [0.786, 3.398, 5.384], [3.517, 5.566, 11.629], [0.535, 8.858, 11.25], [9.898, 9.439, 10.241], [4.525, 8.963, 10.215], [0.646, 5.753, 11.163], [2.064, 4.099, 7.721], [3.173, 9.607, 9.548], [4.015, 6.984, 12.285], [1.741, 9.798, 5.748], [8.531, 4.48, 10.808], [8.673, 8.107, 7.19], [3.147, 9.31, 7.946], [1.908, 0.89, 14.334], [3.805, 9.339, 13.515], [6.036, 9.505, 10.37], [3.262, 2.797, 5.682], [2.335, 5.307, 8.792], [7.041, 8.357, 9.91], [8.788, 1.141, 12.253], [7.141, 9.367, 13.323], [0.078, 8.884, 15.479], [0.245, 10.005, 6.282], [3.89, 2.69, 23.726], [5.02, 2.735, 20.134], [2.442, 6.087, 19.872], [1.448, 2.689, 23.786], [8.926, 0.722, 19.728], [2.598, 4.439, 23.361], [9.098, 7.938, 21.772], [0.902, 9.604, 17.431], [0.009, 6.188, 22.262], [9.139, 9.694, 23.722], [5.049, 4.492, 18.177], [2.22, 4.966, 17.699], [0.185, 4.355, 15.437], [4.484, 9.631, 20.015], [2.56, 2.749, 19.608], [9.138, 2.693, 23.725], [6.697, 2.691, 23.779], [2.597, 0.938, 23.36], [6.378, 0.941, 21.961], [5.003, 6.284, 20.107], [7.844, 4.44, 23.353], [3.63, 4.432, 19.609], [1.448, 9.687, 23.785], [0.011, 2.69, 22.256], [9.1, 0.947, 21.768], [0.929, 2.233, 18.479], [3.839, 0.999, 19.529], [4.594, 7.395, 17.887], [1.954, 5.399, 12.054], [1.918, 8.048, 18.463], [2.597, 7.937, 23.362], [7.645, 9.76, 19.647], [8.84, 4.075, 16.133], [5.259, 6.191, 22.252], [6.373, 4.441, 21.962], [7.844, 7.94, 23.354], [9.85, 8.602, 18.002], [6.296, 2.866, 18.403], [3.85, 0.941, 21.774], [2.731, 3.839, 14.688], [6.697, 6.191, 23.778], [3.89, 9.693, 23.732], [8.742, 8.098, 19.61], [3.849, 7.945, 21.775], [3.631, 7.826, 19.676], [7.847, 0.941, 23.352], [1.126, 0.94, 21.97], [0.013, 9.688, 22.255], [7.753, 6.182, 19.997], [8.994, 4.349, 19.604], [5.742, 9.342, 16.383], [5.26, 2.69, 22.253], [6.677, 9.944, 11.814], [10.137, 0.727, 18.022], [10.292, 2.657, 20.196], [1.124, 4.441, 21.975], [1.45, 6.188, 23.792], [3.893, 6.191, 23.728], [10.194, 9.672, 20.241], [6.698, 9.691, 23.78], [10.342, 6.1, 19.84], [8.2, 5.84, 15.715], [9.095, 4.446, 21.769], [3.846, 4.445, 21.772], [9.139, 6.19, 23.733], [7.8, 2.528, 19.677], [1.126, 7.935, 21.973], [6.132, 0.748, 15.972], [5.259, 9.692, 22.256], [6.415, 6.169, 18.508], [2.148, 0.371, 18.594], [6.375, 7.942, 21.963], [7.594, 4.554, 18.047], [7.544, 3.569, 11.603], [3.038, 2.362, 12.256], [8.469, 3.063, 14.483], [9.466, 1.988, 13.59], [4.389, 8.298, 16.402], [1.144, 6.312, 18.531], [1.724, 4.091, 16.142], [9.805, 0.604, 14.646], [5.137, 1.222, 18.0], [8.66, 8.831, 13.617], [10.003, 3.69, 17.953], [9.144, 7.407, 16.386], [7.606, 7.575, 17.846], [2.042, 2.552, 13.672], [7.103, 1.691, 11.53], [1.819, 2.466, 16.771], [0.446, 2.77, 13.078], [4.23, 7.218, 15.025], [2.924, 9.398, 16.195], [0.094, 6.354, 17.148], [6.947, 0.094, 14.32], [3.29, 10.478, 14.748]]}, "structure_after_r2SCAN": {"cell_angstrom": [10.5, 10.5, 29.0], "elements": "O O O O O Si Si O O O O O O O Si O O Si O O O Si Si Si Si O O Si O O O Si O Si O O O O O O O Si O O O Si O Si O O Si Si O O Si O Si O O Si Si O O O Si O Si O O Si O Si O O O O Hf Hf O Hf Hf O O O O O O O O Hf O O Hf Hf O Hf O Hf Hf O O O Hf O Hf Hf O Hf O Hf O O O O Hf O Hf Hf O Hf O Hf O Hf O O O O O O O O O O O O O O O Hf Hf Hf O O O O O O Ge Ge Ge Ge O O O O Sc O Ge Sc O O O O O O Ge", "tags": "00010000110000011110000101110100111110010010011010111110110100111001111021121221221111122221212221111121122211212212122211121112221211222121211211111111111111111111111", "positions_angstrom": [[8.595, 2.858, 5.208], [7.49, 2.323, 7.518], [4.572, 2.184, 7.802], [4.412, 4.336, 12.298], [8.938, 7.068, 8.459], [7.246, 3.088, 6.109], [4.482, 1.883, 6.213], [7.182, 4.684, 6.391], [5.497, 1.888, 12.788], [3.322, 0.674, 9.637], [0.291, 10.341, 7.872], [3.583, 8.041, 5.756], [9.866, 8.601, 6.166], [5.073, 6.066, 6.32], [10.054, 2.414, 5.81], [9.927, 4.655, 11.48], [4.23, 0.883, 15.165], [4.663, 1.497, 9.276], [4.9, 2.618, 10.395], [5.875, 2.416, 5.529], [7.478, 7.368, 6.357], [3.532, 6.531, 6.36], [8.811, 2.454, 8.44], [4.461, 7.642, 13.432], [6.568, 6.095, 6.894], [8.74, 3.808, 9.293], [1.902, 9.029, 10.42], [4.435, 2.75, 12.001], [2.935, 6.519, 7.88], [3.455, 5.158, 9.974], [10.207, 0.818, 5.472], [3.209, 9.513, 6.343], [7.032, 1.838, 16.7], [9.925, 9.323, 14.014], [0.184, 7.197, 11.381], [0.439, 9.316, 12.723], [8.946, 1.141, 9.362], [2.65, 5.409, 5.546], [6.499, 6.269, 8.515], [5.955, 0.432, 9.59], [4.184, 0.282, 5.968], [2.167, 3.931, 6.087], [0.947, 5.603, 9.53], [8.343, 9.506, 7.985], [10.048, 2.59, 7.42], [7.638, 6.895, 9.452], [6.065, 7.852, 13.363], [9.527, 10.202, 8.882], [7.895, 5.94, 10.686], [0.786, 3.398, 5.384], [3.45, 5.406, 11.594], [0.492, 8.759, 11.204], [9.875, 9.394, 10.218], [4.478, 8.872, 10.164], [0.599, 5.67, 11.125], [2.064, 4.099, 7.721], [3.135, 9.562, 9.543], [3.963, 6.841, 12.132], [1.741, 9.798, 5.748], [8.484, 4.417, 10.794], [8.673, 8.107, 7.19], [3.147, 9.31, 7.946], [1.773, 0.601, 14.155], [3.724, 9.102, 13.439], [5.976, 9.423, 10.325], [3.262, 2.797, 5.682], [2.335, 5.307, 8.792], [7.046, 8.328, 9.897], [8.623, 0.843, 12.214], [7.033, 9.146, 13.236], [-0.131, 8.499, 15.379], [0.245, 10.005, 6.282], [3.546, 2.196, 23.596], [4.7, 2.263, 20.016], [2.116, 5.618, 19.767], [1.105, 2.195, 23.657], [8.607, 0.258, 19.602], [2.254, 3.944, 23.231], [8.754, 7.444, 21.643], [0.591, 9.15, 17.325], [-0.334, 5.694, 22.133], [8.795, 9.199, 23.593], [4.74, 4.029, 18.064], [1.917, 4.516, 17.593], [-0.102, 3.881, 15.33], [4.158, 9.151, 19.892], [2.257, 2.279, 19.473], [8.794, 2.199, 23.595], [6.353, 2.196, 23.65], [2.253, 0.444, 23.23], [6.034, 0.447, 21.832], [4.667, 5.817, 19.969], [7.5, 3.946, 23.224], [3.306, 3.972, 19.48], [1.104, 9.193, 23.656], [-0.333, 2.196, 22.127], [8.757, 0.453, 21.639], [0.628, 1.763, 18.352], [3.54, 0.522, 19.402], [4.273, 6.959, 17.739], [1.889, 5.271, 12.015], [1.588, 7.573, 18.33], [2.253, 7.443, 23.233], [7.326, 9.3, 19.501], [8.545, 3.657, 16.048], [4.915, 5.697, 22.123], [6.03, 3.947, 21.833], [7.501, 7.445, 23.225], [9.524, 8.147, 17.857], [5.996, 2.425, 18.323], [3.506, 0.447, 21.645], [2.498, 3.512, 14.624], [6.354, 5.697, 23.648], [3.547, 9.199, 23.602], [8.416, 7.637, 19.466], [3.505, 7.45, 21.646], [3.306, 7.35, 19.54], [7.503, 0.447, 23.222], [0.782, 0.445, 21.841], [-0.331, 9.194, 22.126], [7.413, 5.72, 19.882], [8.683, 3.879, 19.487], [5.513, 8.949, 16.322], [4.916, 2.196, 22.124], [6.508, 9.826, 11.806], [9.832, 0.26, 17.909], [9.979, 2.158, 20.068], [0.78, 3.947, 21.845], [1.106, 5.694, 23.663], [3.549, 5.697, 23.599], [9.866, 9.191, 20.103], [6.354, 9.197, 23.651], [10.023, 5.62, 19.729], [7.904, 5.409, 15.584], [8.751, 3.952, 21.64], [3.502, 3.95, 21.643], [8.795, 5.696, 23.604], [7.485, 2.075, 19.599], [0.782, 7.441, 21.844], [5.908, 0.355, 15.936], [4.915, 9.197, 22.127], [6.103, 5.709, 18.381], [1.852, -0.094, 18.47], [6.031, 7.447, 21.834], [7.295, 4.104, 17.94], [7.532, 3.431, 11.546], [2.916, 2.198, 12.136], [8.217, 2.657, 14.389], [9.334, 1.661, 13.548], [4.148, 7.925, 16.282], [0.822, 5.846, 18.411], [1.435, 3.649, 16.041], [9.704, 0.3, 14.624], [4.87, 0.765, 17.906], [8.552, 8.593, 13.445], [9.71, 3.23, 17.853], [8.842, 6.972, 16.242], [7.301, 7.102, 17.714], [1.877, 2.263, 13.528], [6.978, 1.575, 11.554], [1.52, 2.015, 16.645], [0.274, 2.444, 12.925], [4.101, 6.905, 14.858], [2.693, 9.031, 16.064], [-0.259, 5.872, 17.048], [6.836, -0.221, 14.328], [3.106, 10.178, 14.673]]}, "run_times": ["melt and quench of 2 cells with the learned potential PET-MAD, 64 runs (167 atoms): 2,068 to 11,118 s each on 4 vCPUs (AMD EPYC, Intel Xeon).", "r²SCAN relaxation, 128 runs (167 atoms): 99 to 1,210 s each on 16 vCPUs (AMD EPYC, Intel Xeon).", "HSE06 single point, 4 runs (167 atoms): 429 to 736 s each on 16 vCPUs (AMD EPYC)."]}